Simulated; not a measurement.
{"material": "amorphous SiO₂/largely crystalline HfO₂ with an oxide layer of 75% Ti and 25% Ce", "family": "dipole layers between amorphous silica and largely crystalline hafnia", "design": {"dopant": "Ti", "codopant": "Ce", "share": 25}, "added_cations_1e14_per_cm2": {"Ce": 1.81, "Ti": 5.44}, "method": "Learned potentials made this structure. NEP89 quenched the two films, and PET-MAD relaxed them, and then, with every mass set to 25 u, melted the middle of the stack at 5000 K, held it at 3200 K for 4.5 ps, cooled it to 1400 K in 9 ps and then to 100 K, and relaxed it. r²SCAN at 500 eV (PAW, Γ point, dipole correction) then relaxed it for up to 12 steps, towards 0.12 eV/Å. Atoms tagged 0 stayed where the potentials put them, and those tagged 2 moved as one body. The undoped stacks' and crystalline oxides' values were calculated beforehand in the DFT code, with the same PAW files. A threshold shift is the vacuum step of a blank, which is the same stack with a layer of HfO₂, less this stack's.", "check_against_measurements": "This method missed its check: for six elements, differences between mean shifts were 0.32 V off, where 0.25 was allowed and predicting no change gives 0.44. That supports a large change's direction, and not its size. The other quantities are unchecked. No measured shift was compared for Ce. Measured with Ti alone, in other stacks: about +0.25 V for 1 nm of its oxide (Maeng et al., Applied Physics Letters 96, 082905, 2010).", "limits": "There is no silicon channel, gate metal or fixed charge, and the layer was put at the interface by hand. The potentials have no explicit long-range electrostatics. PET-MAD's energies favour large dipoles more than r²SCAN's do, so it probably exaggerates differences between layers. The slab's free faces can set its gap. The melt's height is fixed by an assumed volume for each oxide, which the added thickness mostly repeats.", "note": "This is one small glass. Its step scatters from glass to glass by 0.6 to 1.2 V, depending on the layer, so only the mean of many is a prediction. A state's shares are as the DFT code divides it among the atoms, and another division would give other shares.", "zero_of_the_shifts": "The blank only adds HfO₂ to HfO₂, which should shift nothing, yet its vacuum step lies 0.26 ± 0.05 V from that of the stack with no layer, for an unknown cause. So the zero of these shifts is unsure by about that much, and those from the blank were mostly more negative than the measured ones.", "threshold_shift_of_all_cells_V": {"mean": -0.278, "standard_error": 0.061, "cells": 122, "mean_from_the_stack_with_no_layer": -0.015}, "r2SCAN": {"vacuum_step_hafnia_less_silica_eV": -2.029, "slab_gap_eV": 1.342, "highest_filled_state_shares": {"O": 0.95, "Si": 0.03, "Hf": 0.0, "Ti": 0.01, "Ce": 0.01}, "lowest_empty_state_shares": {"O": 0.04, "Si": 0.0, "Hf": 0.0, "Ti": 0.0, "Ce": 0.96}, "threshold_shift_V": 1.03, "largest_force_left_eV_per_angstrom": 0.81, "dopants": {"Ce": {"effective_coordination_number": 4.92, "oxygen_bond_angstrom": 2.221, "share_of_its_oxygens_on_Si": 0.42, "share_of_its_oxygens_on_Hf": 0.42}, "Ti": {"effective_coordination_number": 4.35, "oxygen_bond_angstrom": 1.865, "share_of_its_oxygens_on_Si": 0.28, "share_of_its_oxygens_on_Hf": 0.56}}, "Si_O_Si_bridges": 43, "oxygens_on_one_Si": 11, "O_O_bonds": 0}, "structure_from_the_learned_potentials": {"cell_angstrom": [10.5, 10.5, 29.0], "elements": "O O Si Si Si Si O Si O O O Si O O O O O O O O Si Si Si Si O O O O O O O Si O O O O O O Si O Si O O O Si Si Si Si O O Si Si Si O O O Si O O O O O O Si Si Si O O O O O O Hf O O O Hf O Hf O O Hf Hf O Hf O O O O Hf O Hf Hf O O O O O O O O O O O O O O O O Hf O O Hf Hf O Hf O O O O Hf Hf Hf O Hf Hf Hf Hf O O O O O O Hf O O O O Hf Hf O O Hf O Ti O O Ti O O O O Ti Ti Ti O O O O O O O Ti O Ce Ce O", "tags": "010000111110011101010010010000100010011011011011111011111011000100110000112111222221222122211122112221212111111212222112121212211211222112112121111111111111111111111111", "positions_angstrom": [[1.488, 1.186, 6.876], [3.485, 1.347, 9.904], [5.208, 3.607, 6.22], [2.001, 6.512, 8.441], [0.108, 1.765, 7.571], [2.524, 10.424, 6.65], [1.465, 2.841, 10.89], [0.8, 0.588, 13.012], [3.916, 2.918, 11.852], [10.286, 1.171, 11.901], [8.244, 5.397, 11.477], [10.142, 4.735, 7.871], [2.964, 9.984, 8.169], [9.353, 9.129, 10.677], [4.522, 9.474, 10.096], [2.651, 8.271, 13.39], [0.076, 7.246, 5.077], [0.405, 7.449, 11.912], [6.92, 10.474, 6.089], [4.802, 2.344, 14.258], [5.449, 0.636, 6.423], [6.545, 5.991, 6.362], [4.37, 3.539, 13.262], [3.738, 6.014, 6.085], [5.057, 3.62, 7.837], [6.732, 3.957, 9.885], [7.717, 6.801, 5.606], [5.443, 2.107, 5.744], [2.614, 6.814, 5.253], [1.752, 9.341, 5.719], [2.549, 7.117, 9.806], [5.653, 4.68, 8.9], [9.348, 0.839, 7.062], [1.266, 7.563, 7.445], [6.845, 10.218, 10.627], [9.539, 5.99, 7.05], [3.376, 6.123, 7.67], [6.992, 7.896, 10.346], [1.677, 7.051, 12.856], [9.103, 8.836, 6.192], [5.75, 8.903, 10.989], [0.037, 1.633, 9.179], [10.342, 3.314, 7.09], [9.119, 2.57, 15.991], [8.262, 4.257, 10.338], [9.23, 7.217, 6.006], [2.798, 1.95, 11.244], [3.13, 4.908, 15.389], [4.483, 5.235, 9.937], [9.06, 4.63, 9.017], [10.47, 2.211, 10.698], [4.172, 0.146, 9.048], [3.662, 6.403, 10.764], [5.238, 8.695, 15.322], [6.038, 4.945, 16.683], [0.958, 6.464, 14.198], [9.779, 8.604, 12.19], [7.96, 9.428, 8.286], [9.116, 3.043, 10.934], [8.423, 8.21, 13.016], [6.523, 4.466, 5.794], [3.907, 4.44, 5.658], [3.986, 0.092, 5.903], [7.917, 9.238, 9.912], [1.427, 7.761, 5.828], [8.323, 10.082, 6.86], [5.528, 4.66, 13.001], [4.853, 7.343, 11.328], [5.176, 6.732, 5.895], [1.083, 5.178, 8.481], [6.45, 5.825, 8.013], [5.37, 0.556, 8.042], [7.623, 1.624, 19.695], [5.702, 2.679, 19.558], [7.614, 4.156, 22.101], [6.916, 6.989, 14.733], [6.012, 9.218, 18.742], [7.898, 8.175, 18.581], [7.615, 7.936, 23.48], [0.619, 6.69, 21.898], [4.114, 4.161, 22.11], [5.865, 5.272, 22.384], [4.113, 7.939, 23.486], [7.294, 0.044, 14.704], [5.865, 0.028, 22.392], [0.615, 4.16, 22.11], [9.364, 1.391, 23.872], [5.945, 0.242, 20.238], [2.364, 1.395, 23.88], [4.114, 2.691, 23.504], [5.865, 1.393, 23.87], [0.78, 6.586, 19.809], [7.582, 6.637, 19.833], [2.278, 0.229, 20.224], [2.365, 9.088, 23.917], [2.364, 3.84, 23.923], [0.556, 5.05, 18.52], [0.555, 0.412, 18.032], [9.361, 3.836, 23.922], [0.617, 9.414, 22.1], [4.107, 1.442, 21.917], [5.805, 7.935, 20.208], [2.363, 6.645, 23.863], [5.651, 1.01, 16.695], [7.613, 1.438, 21.915], [9.418, 2.751, 19.48], [2.174, 2.808, 19.856], [9.321, 0.075, 16.358], [7.802, 5.135, 18.506], [7.578, 1.192, 16.337], [4.192, 10.036, 18.552], [4.102, 6.69, 21.9], [9.463, 9.397, 18.14], [0.616, 7.938, 23.485], [5.867, 9.084, 23.912], [2.365, 0.034, 22.398], [7.615, 9.41, 22.094], [10.35, 8.101, 16.829], [3.291, 1.898, 17.899], [4.113, 9.415, 22.1], [4.021, 1.62, 15.952], [0.614, 2.691, 23.504], [4.016, 1.332, 19.691], [9.366, 6.641, 23.852], [0.582, 1.564, 19.798], [9.364, 5.271, 22.384], [2.364, 5.278, 22.389], [4.223, 6.52, 19.708], [2.638, 7.584, 19.078], [5.868, 3.837, 23.923], [4.104, 6.211, 15.235], [7.594, 0.165, 18.194], [5.863, 6.644, 23.85], [0.616, 1.443, 21.917], [7.614, 2.689, 23.5], [2.451, 5.503, 20.337], [9.306, 0.264, 20.19], [9.363, 9.081, 23.91], [0.262, 8.477, 19.346], [9.377, 4.005, 17.639], [9.366, 0.028, 22.393], [5.975, 5.358, 20.189], [7.613, 6.684, 21.896], [2.371, 3.905, 18.127], [2.294, 0.82, 12.347], [0.076, 1.438, 16.182], [2.989, 10.402, 15.681], [2.682, 6.045, 12.026], [5.672, 6.605, 16.107], [0.166, 9.607, 13.148], [5.314, 7.407, 17.807], [3.026, 4.242, 13.926], [5.873, 9.003, 12.654], [0.477, 6.572, 15.96], [6.832, 8.932, 14.164], [6.111, 4.215, 18.429], [1.903, 5.323, 16.381], [3.563, 3.635, 16.316], [0.779, 1.283, 14.5], [9.392, 5.954, 20.352], [7.461, 2.798, 17.842], [2.399, 7.955, 16.27], [0.718, 2.824, 17.312], [3.4, 8.698, 15.002], [9.64, 5.43, 16.244], [2.209, 9.332, 17.989], [6.725, 6.327, 12.492], [4.193, 4.838, 18.534]]}, "structure_after_r2SCAN": {"cell_angstrom": [10.5, 10.5, 29.0], "elements": "O O Si Si Si Si O Si O O O Si O O O O O O O O Si Si Si Si O O O O O O O Si O O O O O O Si O Si O O O Si Si Si Si O O Si Si Si O O O Si O O O O O O Si Si Si O O O O O O Hf O O O Hf O Hf O O Hf Hf O Hf O O O O Hf O Hf Hf O O O O O O O O O O O O O O O O Hf O O Hf Hf O Hf O O O O Hf Hf Hf O Hf Hf Hf Hf O O O O O O Hf O O O O Hf Hf O O Hf O Ti O O Ti O O O O Ti Ti Ti O O O O O O O Ti O Ce Ce O", "tags": "010000111110011101010010010000100010011011011011111011111011000100110000112111222221222122211122112221212111111212222112121212211211222112112121111111111111111111111111", "positions_angstrom": [[1.488, 1.186, 6.876], [3.52, 1.44, 9.766], [5.208, 3.607, 6.22], [2.001, 6.512, 8.441], [0.108, 1.765, 7.571], [2.524, 10.424, 6.65], [1.487, 2.861, 10.86], [0.991, 0.471, 12.89], [3.944, 2.911, 11.796], [10.372, 1.222, 11.984], [8.325, 5.358, 11.432], [10.142, 4.735, 7.871], [2.964, 9.984, 8.169], [9.467, 9.016, 10.587], [4.597, 9.566, 10.166], [2.747, 8.14, 13.513], [0.076, 7.246, 5.077], [0.574, 7.341, 11.878], [6.92, 10.474, 6.089], [4.983, 2.232, 14.11], [5.449, 0.636, 6.423], [6.545, 5.991, 6.362], [4.538, 3.471, 13.175], [3.738, 6.014, 6.085], [5.057, 3.62, 7.837], [6.736, 3.946, 9.886], [7.717, 6.801, 5.606], [5.443, 2.107, 5.744], [2.614, 6.814, 5.253], [1.752, 9.341, 5.719], [2.578, 7.109, 9.806], [5.653, 4.68, 8.9], [9.348, 0.839, 7.062], [1.266, 7.563, 7.445], [6.981, 10.192, 10.654], [9.539, 5.99, 7.05], [3.376, 6.123, 7.67], [7.042, 7.87, 10.314], [1.818, 6.938, 12.862], [9.103, 8.836, 6.192], [5.844, 8.926, 10.995], [0.064, 1.602, 9.183], [10.342, 3.314, 7.09], [10.098, 2.081, 16.187], [8.277, 4.192, 10.315], [9.23, 7.217, 6.006], [2.839, 1.97, 11.125], [3.552, 4.721, 15.488], [4.522, 5.242, 9.939], [9.059, 4.602, 9.005], [10.504, 2.184, 10.702], [4.172, 0.146, 9.048], [3.721, 6.416, 10.736], [5.486, 8.84, 15.2], [6.9, 4.56, 16.749], [1.082, 6.149, 14.057], [9.927, 8.477, 12.082], [7.96, 9.428, 8.286], [9.11, 2.961, 10.896], [8.577, 8.024, 12.888], [6.523, 4.466, 5.794], [3.907, 4.44, 5.658], [3.986, 0.092, 5.903], [7.998, 9.189, 9.891], [1.427, 7.761, 5.828], [8.323, 10.082, 6.86], [5.716, 4.567, 12.884], [4.893, 7.389, 11.284], [5.176, 6.732, 5.895], [1.083, 5.178, 8.481], [6.45, 5.825, 8.013], [5.37, 0.556, 8.042], [8.558, 1.095, 19.778], [6.663, 2.181, 19.697], [8.56, 3.596, 22.142], [7.186, 6.891, 14.746], [6.913, 8.733, 18.832], [8.769, 7.738, 18.705], [8.56, 7.377, 23.521], [1.565, 6.13, 21.939], [5.06, 3.602, 22.151], [6.81, 4.712, 22.425], [5.058, 7.38, 23.526], [7.987, -0.4, 14.882], [6.81, -0.532, 22.433], [1.56, 3.601, 22.151], [10.31, 0.831, 23.914], [6.899, -0.307, 20.316], [3.309, 0.836, 23.921], [5.06, 2.132, 23.545], [6.81, 0.833, 23.911], [1.688, 6.101, 19.853], [8.514, 6.142, 19.893], [3.239, -0.33, 20.226], [3.31, 8.528, 23.958], [3.31, 3.28, 23.964], [1.44, 4.574, 18.579], [1.445, -0.202, 18.093], [10.306, 3.276, 23.963], [1.563, 8.855, 22.141], [5.052, 0.882, 21.958], [6.709, 7.398, 20.263], [3.308, 6.085, 23.904], [6.621, 1.436, 16.254], [8.558, 0.878, 21.956], [10.311, 2.246, 19.675], [3.152, 2.211, 20.028], [10.285, -0.368, 16.31], [8.688, 4.644, 18.582], [8.469, 0.85, 16.383], [5.226, 9.797, 18.43], [5.048, 6.131, 21.94], [10.292, 8.87, 17.99], [1.562, 7.378, 23.526], [6.812, 8.524, 23.953], [3.31, -0.526, 22.439], [8.56, 8.851, 22.135], [10.579, 7.57, 16.586], [4.407, 1.712, 17.994], [5.058, 8.855, 22.141], [4.725, 1.547, 15.943], [1.56, 2.131, 23.546], [4.98, 0.924, 19.747], [10.311, 6.081, 23.893], [1.458, 1.037, 19.779], [10.31, 4.712, 22.425], [3.31, 4.718, 22.43], [5.156, 6.013, 19.784], [3.56, 7.237, 19.517], [6.813, 3.278, 23.964], [4.715, 5.838, 15.467], [8.386, -0.299, 18.125], [6.808, 6.084, 23.892], [1.562, 0.883, 21.958], [8.56, 2.129, 23.542], [3.361, 4.896, 20.301], [10.225, -0.266, 20.212], [10.309, 8.521, 23.951], [1.149, 7.802, 19.017], [10.291, 3.456, 17.777], [10.311, -0.532, 22.434], [6.898, 4.846, 20.245], [8.558, 6.124, 21.937], [3.263, 3.467, 18.434], [2.4, 0.689, 12.07], [1.077, 0.912, 16.214], [3.348, 10.519, 15.814], [2.838, 5.973, 12.022], [6.307, 6.16, 16.222], [0.282, 9.528, 12.991], [6.002, 7.07, 17.852], [3.317, 4.219, 13.988], [6.076, 8.9, 12.654], [0.725, 6.061, 15.826], [7.126, 8.762, 14.163], [7.038, 3.718, 18.476], [2.34, 5.316, 16.338], [3.924, 3.397, 16.365], [1.28, 1.001, 14.403], [10.324, 5.459, 20.4], [8.41, 2.316, 18.001], [3.049, 7.94, 16.35], [1.624, 2.231, 17.672], [3.684, 8.827, 14.966], [10.128, 4.781, 16.271], [3.189, 8.89, 18.231], [6.784, 6.311, 12.354], [5.128, 4.378, 18.576]]}, "run_times": ["melt and quench of 2 cells with the learned potential PET-MAD, 64 runs (168 atoms): 2,931 to 5,860 s each on 4 vCPUs (AMD EPYC).", "r²SCAN relaxation, 128 runs (168 atoms): 215 to 11,271 s each on 16 vCPUs (AMD EPYC, Intel Xeon).", "HSE06 single point, 4 runs (168 atoms): 455 to 694 s each on 16 vCPUs (AMD EPYC)."]}